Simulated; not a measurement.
{"formula": "CdCN2", "space_group": "R-3m", "property": "doping limits", "method": {"name": "r²SCAN supercells of the charged native defects, at one k-point, corrected for their size, and set against HSE06's band edges", "program": "VASP 6.6.1, with our DFT code for the band edges and the permittivity, and pydefect 0.10.1 for the correction", "known_error": "Where two crystals' limits differed by 0.75 eV or more, the one with the lower value had reached the higher measured carrier density in 26 of 26 p-type pairs, mostly against three oxides, and 36 of 47 n-type ones, and in wide gaps the limits can be too hopeful by 0.7 eV or more."}, "notes": ["The limits are from vacancies of Cd, C and N; the vacancy of a whole CN₂ ion; interstitial Cd, C and N; the antisites N on Cd, N on C, Cd on N and C on N. Net charges are in brackets, with any spin. With its electrons paired, each is taken at its usual charges, or, if it has none, at growing charges of both signs, up to one that is too great for it, and beyond 4 only as far as its ions' full charges lead. Unpaired electrons are tried where one of those states has a level for them. A listed state needn't be the defect's stable one anywhere in the gap, and at a high charge may include carriers that the host traps beside it. No molecular ion was calculated as an interstitial. The supercell has 64 atoms, and its images lie 9.5 Å apart. There, at one mean-value k-point, away from Γ, VASP relaxed 64 defect structures with PBEsol, and then, with r²SCAN, each defect's best at each charge that it held. A relaxation stops, often at its first step in the second functional, once it is predicted to gain under 4 meV more in the first or 8 meV in the second, and that gain is counted. One that runs out of steps may have up to 50 meV left. The size correction (after Kumagai and Oba) uses a static permittivity of 8.1 to 16.9 by axis.", "A limit is the Fermi level at which the first of these native defects costs nothing, and says nothing of whether a dopant dissolves or is shallow.", "The remaining notes are on the crystal's structure and ground state.", "The gap in r²SCAN is typically 20 to 30% too narrow, by our tests."], "structure": {"cell": {"a": 3.547, "c": 14.549}, "sites": [["Cd", "3a", 0, 0, 0], ["C", "3b", 0, 0, 0.5], ["N", "6c", 0, 0, 0.4156]], "relaxed_in": "r²SCAN", "starting_structure": "a measured one from the Crystallography Open Database"}, "values": {"host_band_gap_eV": 3.63, "p_type_limit_above_valence_band_eV": 0.53, "n_type_limit_below_conduction_band_eV": 0.97, "growth_for_these_limits": "the one that needs the least gas"}, "ground_state": {"method": "r²SCAN", "program": "our DFT code", "energy_above_hull_meV_per_atom": 0, "magnetic_order": "none"}, "notes_on_the_results": {"notes": ["Aligned by the mean electrostatic potential, HSE06's valence-band top lies 0.48 eV below r²SCAN's, and its conduction-band bottom 0.36 eV above r²SCAN's, whose gap is 2.79 eV with the supercell's settings. The chemical potentials are bounded by the crystal's competing phases, calculated in our DFT code with r²SCAN at 0 K, and by N₂ at 1000 K and 1 bar, with free energies from CODATA and the NIST-JANAF tables. Any lower form of its own formula is ignored.", "p-type limit: 0.53 eV, counted from the valence-band top into the gap. With the Fermi level there, the CN₂ vacancy (2+) costs nothing. This is with chemical potentials, counted from the elements at 0 K, of 0.00 eV for Cd, 0.00 eV for C and −0.04 eV for N, in equilibrium with elemental C and elemental Cd. By these energies the crystal can't form from N₂ at 1000 K and 1 bar (−1.03 eV for N), so the growth that needs the least of that gas is taken, whether or not it is the best. For p-type doping it is usually the worst.", "In that growth, with the Fermi level at the valence-band top, the formation energies, in the order in which the donors would pin it, are −1.07 eV for the CN₂ vacancy (2+), −0.31 eV for the N vacancy (+), 0.28 eV for N on C (+), 0.85 eV for Cd on N (3+), 1.99 eV for interstitial C (4+), 1.01 eV for interstitial Cd (2+), 0.75 eV for the CN₂ vacancy (+, spin 1/2), 1.84 eV for Cd on N (2+, spin 1/2), 3.26 eV for interstitial C (3+, spin 1/2), 4.69 eV for interstitial N (3+), 2.31 eV for interstitial Cd (+, spin 1/2), 2.48 eV for Cd on N (+), 3.66 eV for interstitial N (+) and 4.94 eV for N on Cd (+). Where a defect costs more at a greater charge, by these energies it never takes that charge with the Fermi level in the gap. Around the CN₂ vacancy (2+), its 6 nearest Cd (at first 3.17 Å away) move about 0.15 Å outwards, and its 6 nearest C (at first 3.55 Å away) move about 0.05 Å inwards, counted from where the ion's middle was.", "n-type limit: 0.97 eV, counted from the conduction-band bottom into the gap. With the Fermi level there, the Cd vacancy (2−) costs nothing. This is in the same growth.", "In that growth, with the Fermi level at the conduction-band bottom, the formation energies, in the order in which the acceptors would pin it, are −1.95 eV for the Cd vacancy (2−), −0.07 eV for interstitial N (3−), 0.84 eV for N on Cd (3−), 2.15 eV for N on Cd (5−), 1.31 eV for the N vacancy (3−), 1.77 eV for N on Cd (4−, spin 1/2), 1.82 eV for the N vacancy (4−, spin 1/2), 1.05 eV for interstitial N (2−, spin 1/2), 0.57 eV for C on N (−), 2.41 eV for the C vacancy (4−), 1.31 eV for the N vacancy (2−, spin 1/2), 2.25 eV for the C vacancy (3−, spin 1/2), 1.64 eV for N on Cd (2−, spin 1/2), 2.95 eV for Cd on N (3−), 1.12 eV for the N vacancy (−), 3.01 eV for Cd on N (2−, spin 1/2), 1.58 eV for N on Cd (−), 2.18 eV for interstitial N (−) and 3.03 eV for Cd on N (−). Where a defect costs more at a greater charge, by these energies it never takes that charge with the Fermi level in the gap. For a lower form of N on Cd (5−) there is only a rough estimate from PBEsol, by which it would pin the Fermi level later. Around the Cd vacancy (2−), its 6 nearest N (at first 2.37 Å away) move about 0.25 Å outwards.", "HSE06 often falls short in a gap this wide. DD-RSH-CAM, a hybrid whose exact exchange follows the crystal's screening in r²SCAN, puts the band edges 4.6 eV apart, by our DFT code and without spin–orbit coupling. With its edges in place of HSE06's, the same defects would give a p-type limit of 1.15 eV and an n-type limit of 1.30 eV. In our tests on four oxides and nitrides, published n-type limits lay within about 0.2 eV of DD-RSH-CAM's, and three p-type ones between the two hybrids'.", "The N vacancy (3+), the N vacancy (2+), the CN₂ vacancy (3+), interstitial N (2+), N on Cd (3+), N on Cd (2+), Cd on N (5+) and Cd on N (4+) are left out, since each doesn't hold that charge here, and takes electrons from the valence band or from distant atoms. Whether a defect holds a charge was tested only in PBEsol or r²SCAN, so a state that is left out might be held with the Fermi level between r²SCAN's band edge and HSE06's. A hole or an electron in a wide orbital that is made of a band's own states is taken to move with that band's edge from r²SCAN to HSE06. The formation energies above include that change, which is 0.96 eV for interstitial N (3+)."]}, "run_times": {"this_property": ["Our DFT code, r²SCAN single point (4 atoms, 196 k-points): 4 s on 4 vCPUs (AMD EPYC).", "Our DFT code, HSE06 single point with band energies (4 atoms, 196 k-points, bands at 2 k-points): 13 s on 16 vCPUs (AMD EPYC).", "Our DFT code, r²SCAN single point with band energies (4 atoms, 320 k-points, bands at 4 k-points): 4 s on 4 vCPUs (AMD EPYC).", "Our DFT code, r²SCAN DFPT Γ-point phonons, permittivity and Born charges with their ground state (4 atoms, 320 k-points, further k-points of its own for the field's response): 14 s on 4 vCPUs (AMD EPYC).", "pydefect, finite-size charge corrections, 97 runs: 2 to 4 s each on 4 vCPUs, summing to 4.2 min.", "Our DFT code, r²SCAN DFPT permittivity and Born charges with their ground state (4 atoms, 320 k-points, further k-points of its own for the field's response): 9 s on 4 vCPUs (AMD EPYC).", "Our DFT code, RPA@r²SCAN dielectric matrix at one q-point with its ground state (4 atoms, 16 k-points, 474 empty bands, 150 eV screening cutoff): 4 s on 4 vCPUs (AMD EPYC).", "Our DFT code, DD-RSH-CAM single point (4 atoms, 196 k-points): 7 s on 16 vCPUs (AMD EPYC).", "Our DFT code, DD-RSH-CAM's screened stand-in single point with band energies (4 atoms, 196 k-points, bands at 2 k-points): 15 s on 16 vCPUs (AMD EPYC).", "Its runs, timed or not, include those on the perfect crystal, and any on an element, but not those behind its hull of competing phases."]}}